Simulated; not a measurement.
{"formula": "Ag2WO4", "space_group": "Pnnm", "property": "relaxed structure and ground state", "method": {"name": "r²SCAN", "program": "VASP 6.6.1", "in_general": "The crystal is relaxed with density functional theory in VASP, a plane-wave PAW code, using r²SCAN, a meta-GGA functional, with spin. DFT starts from a learned potential's guess (PET-MAD or PET-OMat) where that lies near the starting structure, and from the starting structure too where the guess goes far. A few collinear magnetic orders are tried wherever a moment survives, and the relaxation keeps the starting symmetry unless such an order lowers it. All this is at 0 K, for perfectly ordered crystals, without zero-point energy, spin–orbit coupling, a Hubbard U or long-range dispersion forces. VASP gives the energies, forces and stresses, and our own optimiser moves the atoms and the cell, with the stress corrected for the finite cutoff."}, "values": {"volume_Å3_per_atom": 13.61, "density_g_per_cm3": 8.08, "formation_energy_eV_per_atom": -1.409, "cohesive_energy_eV_per_atom": 4.97, "band_gap_eV": 2.01, "least_direct_gap_eV": 2.04, "magnetic_order": "none"}, "structure": {"cell": {"a": 5.79, "b": 11.107, "c": 11.848}, "sites": [["Ag", "2a", 0, 0, 0], ["Ag", "2c", 0, 0.5, 0], ["Ag", "4e", 0, 0, 0.3614], ["Ag", "8h", 0.0354, 0.2372, 0.1798], ["W", "4f", 0, 0.5, 0.3495], ["W", "4g", 0.4423, 0.7549, 0], ["O", "4g", 0.1701, 0.672, 0], ["O", "4g", 0.3593, 0.0921, 0], ["O", "8h", 0.1017, 0.8095, 0.3829], ["O", "8h", 0.1865, 0.5803, 0.2566], ["O", "8h", 0.2132, 0.3751, 0.386]], "relaxed_in": "r²SCAN", "starting_structure": "a calculated one from the Materials Project", "before_relaxation": {"space_group": "Pnn2", "cell": {"a": 5.95, "b": 11.164, "c": 12.305}, "sites": [["Ag", "2a", 0, 0, 0], ["Ag", "2a", 0, 0, 0.3267], ["Ag", "2a", 0, 0, 0.6621], ["Ag", "2b", 0, 0.5, 0.3111], ["Ag", "4c", 0.0132, 0.2458, 0.1433], ["Ag", "4c", 0.0204, 0.2378, 0.4981], ["W", "2b", 0, 0.5, 0.6748], ["W", "2b", 0, 0.5, 0.964], ["W", "4c", 0.0359, 0.2494, 0.8216], ["O", "4c", 0.1276, 0.8109, 0.9366], ["O", "4c", 0.1354, 0.8114, 0.7086], ["O", "4c", 0.1497, 0.5872, 0.8205], ["O", "4c", 0.1858, 0.5795, 0.5821], ["O", "4c", 0.1921, 0.5751, 0.0567], ["O", "4c", 0.1985, 0.3666, 0.709], ["O", "4c", 0.2005, 0.3657, 0.9319], ["O", "4c", 0.2111, 0.6539, 0.3179]]}}, "notes_on_the_results": {"notes": ["Relaxed Ag₂WO₄: space group Pnnm, 56 atoms in the primitive cell, 13.61 Å³ per atom, 8.08 g/cm³", "The crystal began in space group Pnn2 with 56 atoms in the primitive cell, and ended within 0.03 Å of this higher symmetry.", "Neighbours: Ag1 has 6 O (2 at 2.32 and 4 at 2.55 Å). Ag2 has 2 O at 2.15 Å (180° apart). Ag3 has 4 O (2 at 2.21 and 2 at 2.46 Å) [AgO₄, with angles of 85, 102, 111 and 167°]. Ag4 has 6 O at 2.37 to 2.64 Å [1 more O at 3.06 Å]. W1 has 6 O (2 at 1.78, 2 at 1.91 and 2 at 2.21 Å) [WO₆ octahedron, uneven bonds, angles 73 to 104°]. W2 has 6 O (3 at 1.81 to 1.83 and 3 at 2.05 to 2.10 Å) [WO₆ octahedron, uneven bonds, angles 73 to 104°]. O1 has 1 W at 1.83 Å and 3 Ag (1 at 2.15 and 2 at 2.64 Å). O2 has 3 W (1 at 2.05 and 2 at 2.21 Å) and 1 Ag at 2.32 Å. O3 and O4 have 1 W at 1.78 to 1.81 Å and 3 Ag at 2.21 to 2.59 Å. O5 has 2 W at 1.91 and 2.10 Å (109° apart) and 2 Ag at 2.38 and 2.55 Å. The shortest W–W distance is 3.27 Å, Ag–Ag 3.29 Å and Ag–W 3.29 Å.", "DFT ends in this structure from the starting structure. From a learned potential's guess it ends instead in another form, with space group Pnnm and 13.55 Å³ per atom, which is 6 meV per atom lower.", "Written out, that form is {\"group\": \"Pnnm\", \"cell\": {\"a\": 6.168, \"b\": 10.143, \"c\": 12.126}, \"sites\": [[\"Ag\", \"2a\", 0, 0, 0], [\"Ag\", \"2c\", 0, 0.5, 0], [\"Ag\", \"4e\", 0, 0, 0.2821], [\"Ag\", \"8h\", -0.0117, 0.2455, 0.1494], [\"W\", \"4f\", 0, 0.5, 0.356], [\"W\", \"4g\", 0.5139, 0.7265, 0], [\"O\", \"4g\", 0.2958, 0.6102, 0], [\"O\", \"4g\", 0.3393, 0.0839, 0], [\"O\", \"8h\", 0.1824, 0.8249, 0.3866], [\"O\", \"8h\", 0.186, 0.5772, 0.2638], [\"O\", \"8h\", 0.1656, 0.3465, 0.3897]]}", "Neighbours in that form: Ag1 and Ag2 have 6 O (2 at 2.14 to 2.26 and 4 at 2.91 to 2.98 Å, the nearest two 180° apart) and 4 Ag at 3.08 to 3.15 Å [more O from 3.49 Å]. Ag3 has 4 O (2 at 2.16 and 2 at 2.45 Å, the nearest two 150° apart) and 2 Ag at 2.97 Å [AgO₄, with angles of 89, 106, 118 and 150°]. Ag4 has 6 O (3 at 2.23 to 2.51 and 3 at 2.84 to 3.15 Å) and 3 Ag (1 at 2.97, 1 at 3.08 and 1 at 3.15 Å) [2 more O at 3.26 to 3.28 Å]. W1 has 6 O (2 at 1.78, 2 at 1.91 and 2 at 2.18 Å) [WO₆ octahedron, uneven bonds, angles 74 to 102°]. W2 has 6 O (3 at 1.79 to 1.80 and 3 at 2.12 to 2.13 Å) [WO₆ octahedron, uneven bonds, angles 73 to 104°]. O1 has 1 W at 1.79 Å and 3 Ag (1 at 2.14 and 2 at 2.91 Å). O2 has 3 W (1 at 2.13 and 2 at 2.18 Å) and 1 Ag at 2.26 Å. O3 has 1 W at 1.80 Å and 3 Ag (1 at 2.23, 1 at 2.45 and 1 at 2.98 Å). O4 has 1 W at 1.78 Å and 3 Ag (1 at 2.16, 1 at 2.51 and 1 at 2.84 Å). O5 has 2 W at 1.91 and 2.12 Å and 2 Ag at 2.25 and 2.91 Å. The shortest W–W distance is 3.28 Å and Ag–W 3.50 Å.", "What follows is of the first structure, and not of that form.", "Formation energy: −1.409 eV per atom, from fcc Ag (space group Fm-3m), bcc W (space group Im-3m) and O₂ molecules.", "Cohesive energy: 4.97 eV per atom, from free atoms. The elements' own are Ag 2.87, W 7.98, O 2.81. These all leave out spin–orbit coupling, which usually lowers a free atom's energy more than a bound one's, and so would probably lower the crystal's cohesive energy by up to about 0.05 eV per atom.", "Magnetism: no moments survive from a start with parallel spins.", "Band gap (r²SCAN): 2.01 eV, indirect, from Γ to a point near k = (0, 0.39, 0). At their nearest, the two edges' k-points lie 0.22 Å⁻¹ apart. The least direct gap is 2.04 eV, at a point near k = (0, 0.24, 0). Here k is in the reciprocal axes of the conventional cell."]}, "run_times": {"this_calculation": ["The learned potential PET-MAD, first guess at the structure, which DFT may not use (56 atoms): 23 s on 4 vCPUs (Intel Xeon).", "VASP, r²SCAN single point, 2 runs (56 atoms, 12 k-points, spin-polarised, light settings): 18 to 30 min each on 16 vCPUs (AMD EPYC).", "The learned potential PET-OMat, finite-difference Hessian to precondition DFT's relaxation, 5 runs (56 atoms): 17 to 25 s each on 4 vCPUs, summing to 1.8 min.", "VASP, r²SCAN relaxation, 3 runs (56 atoms): from 43 min (4 k-points, 8 steps) to 80 min (12 k-points, 7 steps) on 16 vCPUs (AMD EPYC), summing to 3.0 h.", "VASP, r²SCAN relaxation, 2 runs (56 atoms, 45 k-points, 3 steps): 30 to 48 min each on 32 vCPUs (AMD EPYC).", "VASP, r²SCAN single point with band energies (56 atoms, 12 k-points, bands at 86 k-points): 1.7 h on 16 vCPUs (AMD EPYC).", "Together these used 131 vCPU-hours."]}}